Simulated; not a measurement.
{"formula": "LaAlO3", "space_group": "R-3c", "property": "a dopant's or impurity's charge states, levels and formation energy", "of": {"defect": "P on Al's site"}, "series": ["Guests on Al's site in LaAlO3 (R-3c)", "P on Al's site in different crystals"], "results": {"r²SCAN": {"method": {"name": "r²SCAN supercell at one k-point, searched from several starting structures in PBEsol, corrected for its size, and set against HSE06's band edges", "program": "VASP 6.6.1 for the supercells and the alignment of the band edges, and our DFT code for the host's permittivities, gap in HSE06 and competing phases, with our own scripts for the search, the relaxations and the size correction", "known_error": "As it's run here, against 16 measured levels of s and p elements on a site (12 in Si or Ge), this method was 0.09 eV off on average, or 7% of the gap (34% at worst), where guessing mid-gap is 31% off. That passed our mark. It gave no value for 2 more. The tests of the method as it's run here weren't blind: the calculation, and our rules for which values count, were refined after results on those cases had been seen, though nothing was fitted to them. Formation energies were checked only for 8 interstitial 3d metals in Si, and were 0.43 eV (16%) from measured ones on average, and mostly too low.", "formation_energies": "They are VASP's, all lowered by 0.16 eV, which is our DFT code's difference from it on single points at a charge of +2, each with its own elements. That is because VASP's PAW files here are lighter. At a charge of +1 the shifted energy still lies about 0.12 eV below our DFT code's."}, "values": {"host_band_gap_in_HSE06_eV": 5.32, "stable_charges": null, "transition_levels": [{"charges": "+2/+1", "above_valence_band_eV": null, "below_conduction_band_eV": null}, {"charges": "+1/0", "above_valence_band_eV": null, "below_conduction_band_eV": null}], "formation_energy_with_fermi_level_at_valence_band_top_eV": {"+2": -3.99, "+1": null, "0": 5.36}, "formation_energy_with_fermi_level_in_mid_gap_eV": 1.33, "growth_for_these_energies": {"favours_the_defect": "most", "chemical_potentials_from_elements_at_0_K_eV": {"P": -0.17, "Al": -2.52}, "in_equilibrium_with": ["solid LaP from the Materials Project", "solid LaPO₄ from the Materials Project"]}, "unpaired_electrons": {"+2": 0, "+1": 1, "0": 0}}, "bader_charges": {"method": "Bader's partition of r²SCAN's density in our DFT code, on VASP's structures and spins, in units of e. They are usually much smaller than formal charges.", "by_the_cell's_charge": {"+2": {"guest": 3.74, "atom_that_it_replaces": 2.6, "nearest_neighbours": [{"element": "O", "count": 6, "mean_charge": -1.54, "in_the_perfect_crystal": -1.58}]}, "0": {"guest": 2.2, "atom_that_it_replaces": 2.6, "nearest_neighbours": [{"element": "O", "count": 3, "mean_charge": -1.56, "in_the_perfect_crystal": -1.58}]}}}, "second_code": {"method": "Our DFT code repeated the stable states in r²SCAN as single points on VASP's structures and spins, with its own PAW files and its own energies of the elements. It then searched each for a lower electronic state, with the spin free and the atoms held. The structures, the band edges, any change in a larger supercell and any hydrogen-like estimate are taken from the first calculation, so those aren't checked. For a localised carrier only the closed shell at its structure was repeated, since its energy is taken from that.", "formation_energy_from_the_elements_in_mid_gap": {"VASP_eV": 3.83, "dft_eV": 3.68, "difference_as_percent": -4.1}, "search_by_charge": {"+2": "It found no state more than 0.05 eV lower.", "0": "It found no state more than 0.05 eV lower."}}}, "HSE06": {"method": {"name": "HSE06 supercell at one k-point, with the atoms relaxed from where r²SCAN left them after a search in PBEsol, and corrected for its size", "program": "Our DFT code, after the semilocal runs in VASP 6.6.1, with our own scripts for the search, the relaxations and the size correction", "known_error": "As it's run here, against 18 measured levels of s and p elements on a site (13 in Si or Ge), this method was 0.08 eV off on average, or 9% of the gap (36% at worst), and mostly too high, where guessing mid-gap is 32% off. That passed our mark. The tests of the method as it's run here weren't blind: the calculation, and our rules for which values count, were refined after results on those cases had been seen, though nothing was fitted to them."}, "values": {"host_band_gap_eV": 5.48, "stable_charges": [2, 0], "further_charges_may_be_stable": true, "transition_levels": [{"charges": "+2/0", "above_valence_band_eV": 4.69, "below_conduction_band_eV": 0.79}]}}, "DD-RSH-CAM": {"method": {"name": "DD-RSH-CAM supercell at one k-point, with the atoms relaxed from where r²SCAN left them after a search in PBEsol, and corrected for its size", "program": "Our DFT code, after the semilocal runs in VASP 6.6.1, with our own scripts for the search, the relaxations and the size correction", "known_error": "As it's run here, against 16 measured levels of s and p elements on a site (13 in Si or Ge), this method was 0.10 eV off on average, or 10% of the gap (42% at worst), and mostly too high, where guessing mid-gap is 31% off. That passed our mark. It gave no value for 2 more. The tests of the method as it's run here weren't blind: the calculation, and our rules for which values count, were refined after results on those cases had been seen, though nothing was fitted to them."}, "values": {"host_band_gap_eV": 6.42, "stable_charges": [2, 0], "further_charges_may_be_stable": true, "transition_levels": [{"charges": "+2/0", "above_valence_band_eV": 5.4, "below_conduction_band_eV": 1.02}]}}}, "agreement": "The functionals HSE06 and DD-RSH-CAM agree that this defect can turn positive (a donor level), and that it is stable at a charge of +2 and 0. A level counts here however deep it is, and needn't dope the crystal. Further charges may be stable in each. The defect has no settled list of charges in r²SCAN. The one level that can be compared is (+2/0): HSE06 and DD-RSH-CAM put it 86% and 84% of the way up their gaps, and differ by 2% of the gap. Levels that aren't settled in r²SCAN are left out of this comparison, and may differ more. These results aren't independent: the hybrids start from r²SCAN's structures and spins, or from each other's, and try no other charge, and r²SCAN takes HSE06's band edges.", "formation_energy_from_the_elements_in_mid_gap": {"about": "The guest comes from its element at 0 K, and any atom that it replaces returns to its own, so no compound limits their chemical potentials. The Fermi level is in the middle of HSE06's gap, and each method has its own lowest charge there. The elements have r²SCAN's structures and magnetic orders in each method, but for weak moments and moves worth under 0.05 eV, and any change that r²SCAN found in a larger supercell is added in each. Unless it's noted otherwise, the r²SCAN and rev-vdW-DF2 values are VASP's, shifted by our DFT code's difference from it on single points in r²SCAN. The HSE06 value comes from the same code and supercells as its levels, with no dispersion forces. The rev-vdW-DF2 value comes from single points in VASP on r²SCAN's structures and spins, at each charge within 0.5 eV of the lowest in r²SCAN. HSE06's and rev-vdW-DF2's formation energies haven't been checked against measurements.", "r²SCAN": {"program": "VASP, shifted towards our DFT code", "charge": 2, "energy_eV": 3.68}, "HSE06": {"program": "our DFT code", "charge": 2, "energy_eV": 3.56, "by_charge_with_fermi_level_at_valence_band_top_eV": {"+2": -1.92, "0": 7.46}}, "rev-vdW-DF2": {"program": "VASP, shifted towards our DFT code", "charge": 2, "energy_eV": 3.64}, "agreement": {"on_the_sign": "they agree", "spread_eV": 0.12, "spread_as_percent_of_the_mean_size": 3}}, "explaining_quantities": {"about": "These are for the first supercell, and the charges that came out stable, except those whose energy is only an estimate. Each functional relaxes from the last one's structure, and stops once it's predicted to gain under 8 meV more (16 in r²SCAN, after its first step), so distances may be a few hundredths of an Å off its own minimum, or still the last one's. One k-point can split bonds that should be equal, by as much as 6% for a soft centre in a narrow gap, and so a splitting of that size doesn't show a real distortion. A guest's move off its site may be false too. Orbitals are Kohn–Sham ones at the supercell's one k-point, which misses the band edges, and count from that functional's own valence-band top with no correction for the cell's charge, so they aren't transition levels. The nearest atoms needn't all be bonded.", "host_band_edges_on_r²SCAN's_structure_with_the_mean_potentials_aligned": {"r²SCAN": {"valence_band_top_eV": 0.0, "conduction_band_bottom_eV": 4.39}, "HSE06": {"valence_band_top_eV": -0.78, "conduction_band_bottom_eV": 4.54}}, "host_static_permittivity_in_r²SCAN_principal_values": [26.1, 26.1, 29.2], "r²SCAN": {"moments_and_shares": "within VASP's atomic spheres", "nearest_atoms_of_the_replaced_atom_Å": {"O": [1.9, 1.9, 1.9, 1.9, 1.9, 1.9]}, "by_charge": {"+2": {"is_settled": false, "nearest_atoms_Å": {"O": [1.73, 1.73, 1.73, 1.74, 1.74, 1.74]}, "guest_off_its_site_Å": 0.0, "largest_move_of_a_host_atom_Å": 0.17, "the_cell's_moment_μB": 0, "highest_filled_orbital": {"eV": -0.11, "percent_on_the_guest": 0}, "lowest_empty_orbital": {"eV": 4.71, "percent_on_the_guest": 0}}, "+1": {"is_settled": false, "nearest_atoms_Å": {"O": [1.65, 1.65, 1.66, 2.12, 2.14, 2.16]}, "guest_off_its_site_Å": 0.26, "largest_move_of_a_host_atom_Å": 0.15, "percent_of_the_trapped_carrier_on_the_guest": 37}, "0": {"is_settled": false, "nearest_atoms_Å": {"O": [1.71, 1.71, 1.71, 2.31, 2.32, 2.32]}, "guest_off_its_site_Å": 0.33, "largest_move_of_a_host_atom_Å": 0.3, "the_cell's_moment_μB": 0, "highest_filled_orbital": {"eV": 2.74, "percent_on_the_guest": 38}, "lowest_empty_orbital": {"eV": 4.77, "percent_on_the_guest": 0}}}}, "HSE06": {"moments_and_shares": "Hirshfeld's and Voronoi's, in our DFT code", "nearest_atoms_of_the_replaced_atom_Å": {"O": [1.9, 1.9, 1.91, 1.91, 1.91, 1.91]}, "by_charge": {"+2": {"nearest_atoms_Å": {"O": [1.73, 1.73, 1.73, 1.73, 1.73, 1.73]}, "guest_off_its_site_Å": 0.0, "largest_move_of_a_host_atom_Å": 0.18, "the_cell's_moment_μB": 0, "highest_filled_orbital": {"eV": -0.12, "percent_on_the_guest": 0}, "lowest_empty_orbital": {"eV": 5.87, "percent_on_the_guest": 0}}, "0": {"nearest_atoms_Å": {"O": [1.69, 1.7, 1.7, 2.33, 2.34, 2.34]}, "guest_off_its_site_Å": 0.35, "largest_move_of_a_host_atom_Å": 0.3, "the_cell's_moment_μB": 0, "highest_filled_orbital": {"eV": 2.89, "percent_on_the_guest": 38}, "lowest_empty_orbital": {"eV": 5.96, "percent_on_the_guest": 0}}}}, "DD-RSH-CAM": {"moments_and_shares": "Hirshfeld's and Voronoi's, in our DFT code", "nearest_atoms_of_the_replaced_atom_Å": {"O": [1.9, 1.9, 1.9, 1.9, 1.91, 1.91]}, "by_charge": {"+2": {"nearest_atoms_Å": {"O": [1.72, 1.72, 1.72, 1.72, 1.72, 1.72]}, "guest_off_its_site_Å": 0.0, "largest_move_of_a_host_atom_Å": 0.19, "the_cell's_moment_μB": 0, "highest_filled_orbital": {"eV": -0.12, "percent_on_the_guest": 0}, "lowest_empty_orbital": {"eV": 6.88, "percent_on_the_guest": 0}}, "0": {"nearest_atoms_Å": {"O": [1.67, 1.67, 1.67, 2.37, 2.38, 2.38]}, "guest_off_its_site_Å": 0.38, "largest_move_of_a_host_atom_Å": 0.31, "the_cell's_moment_μB": 0, "highest_filled_orbital": {"eV": 3.11, "percent_on_the_guest": 41}, "lowest_empty_orbital": {"eV": 7.0, "percent_on_the_guest": 0}}}}}, "structure": {"host": {"relaxed_in": "r²SCAN", "relaxed_by": "our DFT code", "cell": {"a": 5.369, "c": 13.111}, "sites": [["La", "6a", 0, 0, 0.25], ["Al", "6b", 0, 0, 0], ["O", "18e", 0.47, 0, 0.25]], "starting_structure": "a measured one from the Crystallography Open Database"}, "defect_in_r²SCAN": {"supercell_vectors_Å": [[-5.369, 3.1, 8.74], [-5.369, -3.1, -8.74], [0.0, -6.199, 8.74]], "the_16_nearest_atoms_from_the_guest_by_charge_Å": {"+2, not settled": [["O", 1.29, 0.59, -1.0], ["O", -1.28, -0.58, 1.01], ["O", -1.16, 0.82, -0.99], ["O", 1.16, -0.81, 1.0], ["O", -0.13, -1.42, -0.99], ["O", 0.14, 1.42, 1.0], ["La", 0.0, 0.0, -3.31], ["La", 0.0, 0.0, 3.31], ["La", 0.0, -3.13, 1.11], ["La", -2.72, -1.56, -1.1], ["La", 0.0, 3.14, -1.1], ["La", -2.72, 1.57, 1.11], ["La", 2.72, -1.57, -1.11], ["La", 2.73, 1.56, 1.11], ["Al", -0.01, 3.13, 2.21], ["Al", 2.72, -1.56, 2.21]], "+1, not settled": [["O", -0.18, -1.43, -0.8], ["O", 1.3, 0.56, -0.85], ["O", -1.16, 0.85, -0.82], ["O", 1.32, -0.98, 1.34], ["O", -1.51, -0.61, 1.38], ["O", 0.22, 1.68, 1.33], ["La", 0.01, 0.01, -3.17], ["La", 2.74, -1.59, -0.83], ["La", -2.76, -1.57, -0.83], ["La", 0.01, 3.19, -0.82], ["La", -0.01, -3.07, 1.37], ["La", -2.67, 1.56, 1.36], ["La", 2.67, 1.57, 1.37], ["La", 0.0, 0.02, 3.44], ["Al", 0.01, -3.13, -1.98], ["Al", -2.72, 1.57, -1.97]], "0, not settled": [["O", 1.35, 0.52, -0.91], ["O", -1.17, 0.89, -0.87], ["O", -0.23, -1.47, -0.85], ["O", 1.38, -1.14, 1.46], ["O", 0.33, 1.8, 1.43], ["O", -1.66, -0.57, 1.52], ["La", 0.0, -0.01, -3.11], ["La", 2.74, -1.6, -0.72], ["La", -2.75, -1.57, -0.73], ["La", 0.02, 3.17, -0.73], ["La", 0.0, 0.0, 3.39], ["La", 2.67, 1.56, 1.43], ["La", 0.01, -3.09, 1.44], ["La", -2.69, 1.55, 1.43], ["Al", 0.01, -3.11, -1.9], ["Al", -2.7, 1.56, -1.9]]}}}, "notes": {"on all the methods": ["Charges from +2 to 0 were calculated, in a supercell of 80 atoms whose images lie 10.7 Å apart. There, at one mean-value k-point, away from Γ, VASP relaxed 22 defect structures with PBEsol, and then, with r²SCAN, the best at each charge that the defect held. A relaxation stops, often at its first step in the second functional, once it is predicted to gain under 4 meV more in the first or 8 meV in the second (16 after its first step), and that gain is counted. One that runs out of steps may have up to 50 meV left. The size correction (after Kumagai and Oba) uses a static permittivity of 26 to 29 by axis. Of the structures in PBEsol, 8 began from random distortions, at charges of +2 and 0. Where PBEsol left other forms near the best there, the lowest few were relaxed in r²SCAN too. Last, four in PBEsol began from the best structure of a nearby charge. That stage found no clearly lower state that is counted.", "With r²SCAN, VASP also ran the states that are stable or nearly so in a larger supercell, of 200 atoms whose images lie 14.2 Å apart, but not every run there finished and came to rest. So they all keep the first cell's energies.", "Much of the conduction-band bottom lies on La, whose 4f levels r²SCAN misplaces, so the defect's levels are less sure than usual. No run was made at a negative charge, since the search stops where PBEsol shows no level of the defect's own for more electrons, so such a state isn't ruled out.", "Only the nearest neighbours are listed, so longer bonds may be left out.", "Every value leaves out spin–orbit coupling, which in r²SCAN hardly changes the host's gap.", "The host was relaxed with its symmetry kept. On a coarser k-mesh that both codes took, VASP's gap with the supercell's PAW files differs from our DFT code's in HSE06 by +0.005 eV (+0.1%), and in DD-RSH-CAM by +0.012 eV (+0.2%).", "DD-RSH-CAM's share of exact exchange comes from the electronic permittivity in r²SCAN, and wasn't made self-consistent. Fitted to the screening in the random-phase approximation on r²SCAN's bands, its inverse range is 1.53 Å⁻¹.", "The search can still miss a lower structure. In 91 settled defects of a random sample, twelve further random starting structures at each charge that they held lowered the least energy at some Fermi level by over 0.1 eV in 11, in r²SCAN's first supercell. The median of those falls was 0.4 eV (17% of the gap), and the largest 1.9 eV. Counting unstable charges too, 27 of 424 states fell by over 0.1 eV. This record's values include no such further random structures.", "To scale any error here, 0.1 eV is 1.9% of this crystal's gap in HSE06. The tests and other runs of ours that the methods' notes cite mostly used earlier builds of the programs."], "on r²SCAN": ["Aligned by the mean electrostatic potential, HSE06's valence-band top lies 0.78 eV below r²SCAN's, and its conduction-band bottom 0.14 eV above r²SCAN's, whose gap is 4.39 eV with the supercell's settings. Unless it is said below, a deep level stays put while those edges move, so its depth changes by that edge's shift.", "At a charge of +2, it has 6 O at 1.74 Å, where Al had 6 O at 1.90 Å. At a charge of 0, it has 3 O at 1.71 Å, where Al had 6 O at 1.90 Å (of which 3 O are now 2.32 Å away), and lies 0.3 Å off the site. At a charge of +1 the defect has the localised electron. 37% of its orbital is on one P, with 36% in all on three O nearby. The P's 6 bonds to O, of 1.74 Å, change by between −0.09 and +0.42 Å. The P moves 0.26 Å relative to those neighbours.", "The following capture's numbers are only for information, and aren't settled, since the energy of one of its two charges isn't. At a charge of +1 the defect can capture a hole from the valence-band top, which frees 4.60 eV. The atoms then move, by 3.7 amu^½ Å in mass-weighted distance, and give 2.54 eV to phonons, so the emission peaks at 2.06 eV. Of that relaxation, 0.42 eV is the correction for the cell's size, mostly for the ions' polarisation beyond it. The motion and its forces are only those within the cell. By the forces that set off that motion, the phonons' mean energy is 56 meV, and so the Huang–Rhys factor is 45. That makes the band 0.89 eV wide at half its height in the cold, and 1.00 eV at 300 K. The two states' parabolas cross 0.42 eV up, which is the classical barrier to capture without light. Any error in HSE06's gap passes into these energies.", "At a charge of +1 the electron is loosely trapped. In our tests such ones came out up to 1.1 eV deeper than in HSE06, so that charge's energy and levels aren't settled.", "These numbers aren't settled, and are only for information. The charges that came out stable are +2, +1 and 0. With the Fermi level at the valence-band top, the formation energy came out at 0.61 eV at a charge of +1. A localised carrier's energy is from an orbital of the distorted cell without it, and moves with its band edge from r²SCAN to HSE06. Counted from the valence-band top, the runs put the level (+2/+1) at 4.59 eV and the level (+1/0) at 4.75 eV.", "O₂ is taken as no richer than at 1000 K and 1 bar, and all else is at 0 K. With the Fermi level less than 1.99 eV above the valence-band top its energy is below zero, so it would form until it had pushed the Fermi level back.", "HSE06 often makes so wide a gap too narrow, by a few tenths of an eV or, in the widest, by over 2 eV, so levels may lie further from one edge or both than is given, and one just inside the true gap may be missed. The edges' error also passes into the formation energies of charged states, and of those with a shallow or localised carrier.", "The chemical potentials rest on energies at 0 K in r²SCAN, by our DFT code, of the elements, the host and any competing phases, each relaxed within its symmetry and searched for lower magnetic states in small cells. Those phases were picked from lists of known and predicted crystals by earlier calculations and learned potentials' estimates, so one may have been missed. Unmeasured cells that seem to be only the host with a little of the guest weren't counted.", "The formation energy depends only on the difference between the two chemical potentials, and other pairs may give the same."], "on HSE06": ["Our DFT code then relaxed the perfect cell and four of the defect's structures in HSE06, on the same lattice. The perfect cell's atoms moved by up to 0.03 Å, which gained 0.03 eV, and the defect's structures were given the same moves beforehand. The valence-band top and the gap of 5.48 eV are HSE06's by our DFT code for the crystal's own cell, whose atoms were relaxed likewise, but on a k-mesh and with its symmetry kept. That widened the gap by 0.16 eV.", "At each structure's end our DFT code searched for a lower electronic state, with the net spin free. The atoms were held in that search, so it can miss a state that is lower only once they have moved. For the states that count it found none more than 0.03 eV lower.", "As the Fermi level rises through the gap, the defect's charge goes from +2 to 0. (+2/0) lies 4.69 eV above the valence-band top and 0.79 eV below the conduction-band bottom. It takes more than one electron at once (negative U), and there the charge +1 lies 0.70 eV higher. No negative state was found to be stable in the gap.", "Counting from the valence-band top, the study from r²SCAN's energies, in HSE06's gap of 5.32 eV on r²SCAN's structure, has (+2/+1) at 4.60 eV; (+1/0) at 4.75 eV. That study's energy at a charge of +1 isn't plain r²SCAN's, whose self-interaction tends to spread a carrier. The trapped electron's energy is taken from its orbital, as calculated in the same structure without that carrier. Not all of that study's levels are settled.", "At a charge of +2, it has 6 O at 1.73 Å, where Al had 6 O at 1.91 Å. At a charge of 0, it has 3 O at 1.70 Å, where Al had 6 O at 1.91 Å (of which 3 O are now 2.34 Å away), and lies 0.3 Å off the site.", "The defect's own relaxation in HSE06 gained 0.03 eV at +2, 0.02 eV at +1 and 0.03 eV at 0. With self-interaction taken out, the study in r²SCAN traps an electron 0.72 eV from the conduction-band bottom, at a charge of +1. Methods can differ by half an eV or more on such a carrier, even on one structure.", "HSE06 often makes so wide a gap too narrow, by a few tenths of an eV or, in the widest, by over 2 eV, so levels may lie further from one edge or both than is given, and one just inside the true gap may be missed."], "on DD-RSH-CAM": ["Our DFT code then relaxed the perfect cell and four of the defect's structures in DD-RSH-CAM, on the same lattice. The perfect cell's atoms moved by up to 0.02 Å, which gained 0.02 eV, and the defect's structures were given the same moves beforehand. The valence-band top and the gap of 6.42 eV are DD-RSH-CAM's by our DFT code for the crystal's own cell, whose atoms were relaxed likewise, but on a k-mesh and with its symmetry kept. That widened the gap by 0.10 eV. DD-RSH-CAM's share of exact exchange falls from 100% at short range to 23% at long range, which is the inverse of the crystal's electronic permittivity, and is half way between at 0.3 Å.", "At each structure's end our DFT code searched for a lower electronic state, with the net spin free. The atoms were held in that search, so it can miss a state that is lower only once they have moved. For the states that count it found none more than 0.03 eV lower.", "As the Fermi level rises through the gap, the defect's charge goes from +2 to 0. (+2/0) lies 5.40 eV above the valence-band top and 1.02 eV below the conduction-band bottom. It takes more than one electron at once (negative U), and there the charge +1 lies 0.72 eV higher. No negative state was found to be stable in the gap.", "Counting from the valence-band top, the study from r²SCAN's energies, in HSE06's gap of 5.3 eV, has (+2/+1) at 4.60 eV; (+1/0) at 4.75 eV. That puts (+2/+1) 0.72 eV and (+1/0) 0.57 eV below HSE06's conduction-band bottom. That study's energy at a charge of +1 isn't plain r²SCAN's, whose self-interaction tends to spread a carrier. The trapped electron's energy is taken from its orbital, as calculated in the same structure without that carrier. Not all of that study's levels are settled.", "At a charge of +2, it has 6 O at 1.72 Å, where Al had 6 O at 1.90 Å. At a charge of 0, it has 3 O at 1.67 Å, where Al had 6 O at 1.90 Å (of which 3 O are now 2.37 Å away), and lies 0.4 Å off the site.", "The defect's own relaxation in DD-RSH-CAM gained 0.07 eV at +2, 0.06 eV at +1 and 0.08 eV at 0. With self-interaction taken out, the study in r²SCAN traps an electron 0.72 eV from the conduction-band bottom, at a charge of +1. Methods can differ by half an eV or more on such a carrier, even on one structure.", "In our tests on oxides of Zn, Cd or main-group metals, DD-RSH-CAM's gap was usually wider than the measured one, in nine of them by 0.7 eV on average. So this gap may be too wide, and levels may lie nearer one edge or both than is given."]}, "run_times": ["HSE06 single point, with a search for lower states, in our DFT code (80 atoms): 240 s on 8 vCPUs (AMD EPYC).", "HSE06 relaxation, with a search for lower states, in our DFT code, 5 runs (80 atoms): 300 to 1,934 s each on 8 vCPUs (AMD EPYC, Intel Xeon).", "HSE06 band edges of the host in our DFT code (10 atoms): 9 s on 16 vCPUs (AMD EPYC).", "HSE06 relaxation of the host's own cell in our DFT code (10 atoms): 35 s on 8 vCPUs (Intel Xeon).", "HSE06 band edges of the host in our DFT code (10 atoms): 36 s on 8 vCPUs (Intel Xeon).", "DD-RSH-CAM single point, with a search for lower states, in our DFT code (80 atoms): 349 s on 8 vCPUs (AMD EPYC).", "DD-RSH-CAM relaxation, with a search for lower states, in our DFT code, 5 runs (80 atoms): 354 to 1,972 s each on 8 vCPUs (AMD EPYC, Intel Xeon).", "DD-RSH-CAM band edges of the host in our DFT code (10 atoms): 19 s on 16 vCPUs (AMD EPYC).", "DD-RSH-CAM relaxation of the host's own cell in our DFT code (10 atoms): 54 s on 8 vCPUs (Intel Xeon).", "DD-RSH-CAM band edges of the host in our DFT code (10 atoms): 38 s on 8 vCPUs (AMD EPYC).", "HSE06 single point of a reference in our DFT code, 2 runs (1 to 4 atoms): 11 to 20 s each on 8 vCPUs (AMD EPYC).", "r²SCAN single point, with a search for lower states, in our DFT code, 4 runs (80 atoms): 42 to 154 s each on 8 vCPUs (AMD EPYC, Intel Xeon).", "r²SCAN single point of a reference in our DFT code, 2 runs (1 to 4 atoms): 3 s each on 8 vCPUs (AMD EPYC)."]}